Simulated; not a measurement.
{"formula": "KMnO4", "space_group": "Pnma", "property": "Seebeck coefficient against doping and temperature", "of": {"carriers": "holes"}, "method": {"name": "Boltzmann equation at a constant relaxation time, on HSE06's bands with spin–orbit coupling, as our own script fitted them to its levels and r²SCAN's", "program": "The DFT code and BoltzTraP2 26.3.1", "known_error": "In our only tests with gaps over 1 eV in r²SCAN, on three oxides and TiCoSb, whose gaps reach 2.2 eV, it fell short of all 14 measured coefficients, typically by a third. Our checks add no k-points between the lines that a note describes, so a value can occasionally be off by several times what they show, above all where many bands cross near an edge, as in a supercell."}, "notes": ["Each mass is that of one parabolic band with as many holes and the same conductivity or Seebeck coefficient.", "The values without an axis are for grains of all orientations side by side.", "While one sign of carrier conducts, the coefficient depends on how the relaxation time changes with energy, and not on its length. The second set of values has scattering in proportion to the density of states, which in doped crystals missed measurements by more, nearly always falling short, and sometimes had the wrong sign.", "Doping only moves the Fermi level in the static crystal's bands, which is crude at 10²¹ per cm³. Phonon drag and polarons are left out, and whether the crystal can be so doped or so heated isn't calculated.", "The remaining notes are on the crystal's structure and ground state.", "The gap in r²SCAN is typically 20 to 30% too narrow, by our tests."], "caution": "Some of these results are doubtful; see the notes after them.", "values": {"net_doping_per_cm3": [1e+18, 1e+19, 1e+20, 1e+21], "seebeck_coefficient_microvolt_per_K": {"300 K": [741, 542, 344, 150], "600 K": [814, 616, 418, 222], "900 K": [862, 663, 465, 268]}, "seebeck_coefficient_with_scattering_by_density_of_states_microvolt_per_K": {"300 K": [713, 514, 317, 124], "600 K": [778, 580, 382, 184], "900 K": [824, 626, 428, 230]}, "seebeck_coefficient_by_axis_microvolt_per_K": {"a": {"300 K": [741, 543, 345, 157], "600 K": [850, 652, 454, 264], "900 K": [904, 706, 508, 312]}, "b": {"300 K": [754, 555, 357, 159], "600 K": [813, 614, 416, 218], "900 K": [854, 655, 457, 259]}, "c": {"300 K": [702, 504, 306, 113], "600 K": [807, 609, 411, 223], "900 K": [874, 676, 478, 284]}}, "conductivity_over_relaxation_time_1e18_per_ohm_m_s": {"300 K": [0.0055, 0.055, 0.54, 4.8], "600 K": [0.0033, 0.033, 0.33, 3.0], "900 K": [0.0022, 0.022, 0.22, 2.1]}, "conductivity_over_relaxation_time_by_axis_1e18_per_ohm_m_s": {"a": {"300 K": [0.00096, 0.0096, 0.095, 0.82], "600 K": [0.00067, 0.0067, 0.067, 0.63], "900 K": [0.00055, 0.0055, 0.055, 0.53]}, "b": {"300 K": [0.012, 0.12, 1.2, 11], "600 K": [0.0073, 0.073, 0.73, 6.7], "900 K": [0.0048, 0.048, 0.48, 4.5]}, "c": {"300 K": [0.0038, 0.038, 0.37, 2.7], "600 K": [0.0019, 0.018, 0.18, 1.6], "900 K": [0.0013, 0.013, 0.13, 1.2]}}, "fermi_level_below_the_valence_band_top_eV": {"300 K": [-0.17, -0.11, -0.05, 0.02], "600 K": [-0.4, -0.28, -0.16, -0.04], "900 K": [-0.65, -0.47, -0.29, -0.11]}, "conductivity_mass_in_electron_masses": {"300 K": [5.1, 5.1, 5.2, 5.9], "600 K": [8.6, 8.6, 8.7, 9.4], "900 K": [13, 13, 13, 14]}, "seebeck_mass_in_electron_masses": {"300 K": [6.8, 6.8, 6.7, 6.1], "600 K": [6.0, 6.0, 6.0, 5.8], "900 K": [5.8, 5.8, 5.8, 5.7]}, "highest_power_factor_over_relaxation_time_1e10_W_per_m_K2_s": {"300 K": 11, "600 K": 15, "900 K": 15}, "doping_at_that_power_factor_per_cm3": {"300 K": 7e+20, "600 K": 1e+21, "900 K": 1e+21}, "seebeck_coefficient_at_that_power_factor_microvolt_per_K": {"300 K": 182, "600 K": 222, "900 K": 268}, "gap_of_these_bands_eV": 3.32}, "structure": {"cell": {"a": 9.041, "b": 5.645, "c": 7.362}, "sites": [["K", "4c", 0.1817, 0.25, 0.1571], ["Mn", "4c", 0.0625, 0.25, 0.6925], ["O", "4c", 0.1869, 0.25, 0.5394], ["O", "4c", 0.4025, 0.25, 0.8973], ["O", "8d", 0.081, 0.0192, 0.8164]], "relaxed_in": "r²SCAN", "starting_structure": "a measured one from the Crystallography Open Database"}, "ground_state": {"method": "r²SCAN", "program": "dft", "energy_above_hull_meV_per_atom": 25, "magnetic_order": "none"}, "notes_on_the_results": {"notes": ["The holes are so heavy that they may hop rather than move in bands, which the calculation assumes.", "The bands are r²SCAN's, corrected by a fit to HSE06's own levels at 36 k-points. Near the edges the fit misses a point that is left out of it by about 2 meV, on average.", "The bands have a gap of 3.32 eV, against a gap of 2.26 eV in r²SCAN with spin–orbit coupling.", "Within 0.3 eV of their top, the valence bands have maxima at the zone-boundary point k = (0.5, 0, 0.5) (one valley, shared by 2 bands), at a point near k = (0, 0, 0.13) (2 valleys, 0.09 eV lower), at the zone-boundary point k = (0.5, 0, 0) (one valley, 0.12 eV lower), at a point near k = (0, 0.19, 0.5) (2 valleys, 0.14 eV lower) and further off at other points. Here k is in the reciprocal axes of the conventional cell. Valleys with a barrier of under 15 meV between them count as one. Where two bands cross, the interpolation can make the crossing look like a valley.", "The sums count the calculated bands' states within 1.2 eV of the band edges, with BoltzTraP2's limit on the Fermi function's argument (fd._FD_XMAX) set to 60. For the second set, our script finds the mean squared velocity at each energy in bins of 0.005 meV, on up to eight randomly shifted k-meshes.", "BoltzTraP2 interpolated the bands from 297 k-points that symmetry leaves distinct, and misses further points near the edges by about 2 meV. The crystal's lattice planes lie up to 9.0 Å apart, so each k-point near a band edge was put on a line of 16 across the zone, at right angles to those planes. As a check, the sums were repeated with lines of half as many, and with a Fourier series that is smoother from one line to the next, each time with other random shifts. That changes the given tables of Seebeck coefficients and conductivities by 5% or less, with a coefficient's size taken as at least 86 μV/K and at most 500.", "The highest power factor is sought among the dopings of 10¹⁷ to 10²¹ per cm³ that give the coefficient the carriers' own sign, and leave the Fermi level within 0.5 eV of the gap. At 600 and 900 K it is still rising at one of those limits."]}, "run_times": {"this_property": ["r²SCAN+SOC single point with band energies, 4 runs (24 atoms, 24 k-points): from 10 s (bands at 6 k-points) to 72 s (bands at 56 k-points) on 16 vCPUs (Intel Xeon), summing to 2.2 min.", "Gaussian-process model of a hybrid's correction to the bands, 3 runs: 1 to 3 s each on 4 vCPUs (Intel Xeon), summing to 6 s.", "HSE06+SOC single point with band energies, 4 runs (24 atoms, 12 k-points, light settings): from 71 s to 2.4 min (both of those: bands at 6 k-points) on 32 vCPUs (Intel Xeon), summing to 6.9 min.", "r²SCAN+SOC single point with band energies, 3 runs (24 atoms, 24 k-points): from 1.8 min (bands at 80 k-points) to 2.8 min (bands at 79 k-points) on 16 vCPUs (Intel Xeon), summing to 7.0 min.", "BoltzTraP2, band interpolation and Boltzmann transport, 3 runs (24 atoms, 21 bands): from 21 s (165 irreducible k-points) to 24 s (297 irreducible k-points) on 4 vCPUs (AMD EPYC), summing to 68 s.", "BoltzTraP2, band interpolation and search for valleys (24 atoms, 21 bands, 64 irreducible k-points): 4 s on 4 vCPUs (AMD EPYC).", "Together these used 6.2 vCPU-hours."]}}